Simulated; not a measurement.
{"formula": "Ag3Mg2SbO6", "space_group": "P3_112", "property": "refractive index and optical absorption", "method": {"name": "r²SCAN by independent particles, moved to HSE06's gap, without excitons, local fields, phonons or spin–orbit coupling", "program": "dft", "known_error": "In our tests on 54 crystals with direct gaps over 1.2 eV, it missed the refractive index measured below the gap by 3% on average, while Abbe numbers were about a quarter too high, and absorption near the edge was often only half the measured."}, "notes": ["If p, d or f levels of Sb form a band edge, spin–orbit coupling mixes them, which can brighten a weak or forbidden transition, though not one that parity forbids, and can shrink the spread between polarisations.", "The onsets share the error of HSE06's gap. In our tests on 80 compounds of Cu or Ag, HSE06 missed the measured gap by 0.35 eV on average, and was usually too narrow.", "The remaining notes are on the crystal's structure and ground state.", "r²SCAN puts Cu's and Ag's filled d levels too high, so such a compound's gap is typically 0.8 to 1.5 eV too narrow, and can close."], "structure": {"cell": {"a": 5.356, "c": 18.71}, "sites": [["Ag", "3a", 0.107, 0.893, "1/3"], ["Ag", "3a", 0.4441, 0.5559, "1/3"], ["Ag", "3a", 0.7813, 0.2187, "1/3"], ["Mg", "3b", 0.4451, 0.5549, "5/6"], ["Mg", "3b", 0.7784, 0.2216, "5/6"], ["Sb", "3b", 0.1118, 0.8882, "5/6"], ["O", "6c", 0.0957, 0.2079, 0.5549], ["O", "6c", 0.1118, 0.5424, 0.1117], ["O", "6c", 0.4314, 0.2074, 0.8883]], "relaxed_in": "r²SCAN", "starting_structure": "a guess, made by putting other elements into another crystal's structure, and relaxing or resizing it with learned potentials"}, "values": {"refractive_index_at_long_wavelengths": 2.14, "electronic_permittivity": 4.58, "refractive_index_at_589_nm": 2.23, "refractive_index_at_589_nm_by_polarisation": {"across c": 2.26, "along c": 2.16}, "birefringence_at_long_wavelengths": 0.076, "birefringence_at_589_nm": 0.106, "abbe_number": null, "onset_of_direct_absorption_at_1_per_μm_eV": 3.79, "onset_above_band_gap_eV": 1.45, "onset_of_direct_absorption_at_10_per_μm_eV": 4.4, "direct_absorption_at_589_nm_per_μm": 0, "efficiency_of_an_ideal_solar_cell_0.5_μm_thick_by_direct_absorption_percent": 1.5}, "ground_state": {"method": "r²SCAN", "program": "dft", "energy_above_hull_meV_per_atom": 0, "magnetic_order": "none"}, "notes_on_the_results": {"notes": ["Every transition is moved up by 0.89 eV, which makes the least direct gap 2.35 eV, as in HSE06. That is also its band gap.", "The transition across r²SCAN's least direct gap, at Γ, is forbidden or nearly so: its Kane energy 2|p|²/m is under 0.01 eV. The first transition at that point whose mean Kane energy is 1 eV or more lies 1.90 eV higher.", "Direct absorption that is under 1 per μm, but can still matter in a thick piece, begins at the least direct gap of 2.35 eV.", "Some polarisation reaches 1 per μm at 3.74 eV, and at 4.02 eV all of them do, a spread of 0.28 eV. By axis, it is first reached at 3.74 eV across c and 4.02 eV along c.", "Up to 9 eV, the mean ε₂, smoothed, has a peak of 8.4 at 5.2 eV.", "The mean index rises by 0.0711 from 656 to 486 nm, for an Abbe number of 17.2, which doesn't count, since the crystal absorbs at or near those wavelengths.", "Sunlight (AM1.5G) offers 8.3 mA/cm² above the band gap of 2.35 eV, of which a film 500 nm thick on a mirror, with no reflection at its front, absorbs 0.8. With only the radiative loss of a perfect absorber with that gap, a film's efficiency would be 1.5%."]}, "run_times": {"this_property": ["HSE06 single point with band energies (36 atoms, 48 k-points, bands at 3 k-points): 1.9 min on 32 vCPUs (AMD EPYC).", "r²SCAN single point with independent-particle optics, 2 runs (36 atoms, 48 k-points): 74 s (1 k-point for the optics, 46 empty bands) and 25 min (102 empty bands) on 4 vCPUs (AMD EPYC).", "Together these used 2.7 vCPU-hours."]}}